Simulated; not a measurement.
{"subject": "A step of wet etching: the Si–O bond of Si(OH)₂F–OSi(OH)₃, attacked in water by water, with no further water molecules", "context": "The cluster is a free molecule that stands for one site of SiO₂, with no lattice to hold it. The etchant is met in rinses and every aqueous bath. Clusters and etchants are crossed systematically, so this needn't be a workable etch, and one step's rate isn't a film's etch rate.", "cluster_smiles": "O[Si](O)(O)[O:2][Si:1](O)(O)F", "etchant_smiles": "[OH2:3]", "numbered_atoms": "1 is the centre, 2 leaves it, and 3 or an atom like it attacks. Protons on N, O, S and halogens are free to move, so the names are of the starting forms.", "total_charge": 0, "method": {"search": "A learned potential (OrbMol-v2), with a correction for the solvent that we fitted to DFT, searched at random for the complexes, intermediates and saddles, with protons passing directly or by way of the other molecules. It kept only paths on which the named etchant breaks the named bond, though a water may bind the centre too, and which leave the cluster's other bonds whole. So an attack by another of the molecules, on another bond or on a capping group may be faster. Most of that search ran on a quicker network that we taught to copy the potential, which then refined the lowest. All structures are closed shells, so no path by way of radicals, or of the solid's own electrons and holes, was searched.", "structures_and_vibrations": "B3LYP-D4 in PySCF, in a C-PCM continuum of water with SMD's radii (but at least 2 Å for metals), then converged the lowest candidates, followed each saddle downhill to both its ends by relaxations in short steps, and gave the vibrations, by differences of its forces. Its basis is def2-SVP on H to F, and def2-TZVP on heavier atoms without the main groups' f functions, with diffuse functions on N, chalcogens and halogens. Every structure, vibration and energy here is from DFT or beyond. ", "energies": "Final energies are single points by PySCF, in the def2-TZVPD basis with density fitting, in SMD's continuum of water at 25 °C, with SMD18's radii for Br and I and at least 2 Å for each metal. Elements past Kr have def2's scalar-relativistic core potentials, and there is no other relativity, no spin–orbit coupling and no counterpoise correction. The second continuum is C-PCM, with 1.2 times the van der Waals radii (1.32 Å for H, and at least 2.4 Å for metals) and no surface tensions. The values in a vacuum are on the same structures. There most ions with two or more negative charges don't bind their last electrons, which only the basis holds in. CCSD(T) is a composite estimate of its basis limit in a vacuum, with ωB97M-V's solvation energy added: Hartree–Fock in quadruple zeta, MP2's correlation extrapolated from triple and quadruple zeta (both by PySCF), and Psi4's DLPNO-CCSD(T) less its local MP2 in triple zeta, with its normal cut-offs, but for a tight one on pairs and looser ones on triples. The bases are jun-cc-pV(n+d)Z for H, B to F and Al to Cl, cc-pwCVnZ for the d block, and aug-cc-pwCVnZ less its highest diffuse shell for the heavier p block, with core potentials from Cu on. The d block's outer cores and the heavier p block's d shells are correlated, and other cores are frozen. On 14 small reactions of ours, the local approximation was 0.014 eV (0.6% of their mean size) from canonical CCSD(T) on average, and at most 0.04 eV (3%), and bound every complex a little too weakly.", "charges_and_bond_orders": "Charges, Wiberg's bond orders (both in intrinsic atomic orbitals) and frontier levels are ωB97M-V's in SMD. Atoms are numbered by their lines in that point's own structure, and angles are in degrees.", "free_energies": "A free energy adds to each method's energy the zero-point and thermal terms of a rigid rotor and harmonic oscillator, with Grimme's free-rotor entropy for soft modes, at 1 mol/L. Each state is the lowest arrangement that was found for it, with no symmetry number or entropy of conformers, so values are for one bond. Changes of conformer and of hydrogen bonds, the moves of protons away from an intermediate's centre or within the reactants' and products' complexes, and a metal's uptake of water are all taken to be fast.", "barriers_and_rates": "The barrier is the largest rise in free energy along the path, from the separate reactants, their complex, or any intermediate that is reached before that rise's top. B3LYP-D4, with estimated thermal terms, judges which minima off the path are so reached. But where such a minimum seemed deep enough to raise the barrier, and its way in lay within about 30 kJ/mol of that top, ωB97M-V at 25 °C settles it for all methods. Every method's barrier is along the path that is lowest by ωB97M-V, which needn't be its own lowest. Rates are Eyring's, with no tunnelling or recrossing. The continuum is that of pure water at 25 °C at every temperature, which is a rough stand-in for a hot or concentrated bath, and its own entropy is counted in the energy. Bringing molecules together costs a gas's entropy here, so a barrier from the separate reactants probably grows too fast with temperature, by roughly 15 kJ/mol in 100 K, and these rates give no reliable activation energy."}, "known_errors": "These calculations missed their check against measurements, in every method. On 31 measured rates of molecules in water, ωB97M-V's barriers are 13 kJ/mol (17%) off on average, which is over a hundredfold in rate. It orders 49 of 53 clearly different pairs of molecules' rates rightly, but its differences are about as far off as the measured ones are large. Against 19 etch rates of Si, Ge and their compounds, each taken as one site's barrier, it's 27 kJ/mol (30%) off, and orders only 16 of 21 clear pairs rightly, so it doesn't predict selectivities. Its 22 activation energies are 30 kJ/mol (51%) too low on average. No molecule tested an oxidation, fluoride's attack on Si, or any bond of Si or Ge but Si–O, and nothing tested HfO₂, ZrO₂, a low-k film or any III–V compound but AlN. For Si–O bonds, ωB97M-V's barriers are 13 kJ/mol (19%) too high on average for four methylsiloxanes with H₃O⁺ and OH⁻, but 30 (30%) too low against six etch rates of silica. In our own tests, three new searches in place of the one, with an earlier and less thorough way of following them up, moved 102 barriers by 4 kJ/mol (6%) on average, 13 of them by over 10, and by at most 26. Converging and vibrating the structures again in a triple-zeta basis on every atom moved 21 smaller cases' barriers by 1.2 kJ/mol (1.4%) on average, and by at most 4. The forces leave out the grid's response. Adding it, on a finer grid, moved 34 structures' free energies by 0.3 kJ/mol on average (0.4% of a typical barrier), and by at most 3.", "separate_reactants": {"about": "The zero of every level is the cluster alone at 1 mol/L, and the etchant together with its waters at 55.3 mol/L, each in the continuum.", "cluster": {"centre": "Si6", "centre's_charge": 2.04, "centre's_neighbours": [{"atoms": "Si6–O5", "group": "O(Si), which leaves", "length_ang": 1.609, "bond_order": 0.73, "charge": -1.03, "hydrogen_bonds_accepted": 0}, {"atoms": "Si6–O7", "group": "OH", "length_ang": 1.621, "bond_order": 0.78, "charge": -0.91, "hydrogen_bonds_accepted": 0, "angle_from_the_leaving_atom": 114}, {"atoms": "Si6–O8", "group": "OH", "length_ang": 1.618, "bond_order": 0.78, "charge": -0.91, "hydrogen_bonds_accepted": 0, "angle_from_the_leaving_atom": 109}, {"atoms": "Si6–F9", "group": "F", "length_ang": 1.608, "bond_order": 0.63, "charge": -0.58, "hydrogen_bonds_accepted": 0, "angle_from_the_leaving_atom": 106}], "highest_filled_eV": -11.588, "lowest_empty_eV": 0.46, "imaginary_modes_counted_as_real_per_cm": ["20i"]}, "etchant_with_its_waters": {"molecules": "H₂O", "highest_filled_eV": -11.678}}, "mechanism": "associative: the centre takes a new group, and the bond breaks afterwards", "lowest_path_found": [{"point": "the reactants' complex", "molecules": "Si₂H₅O₆F + H₂O", "free_energy_at_25_C_kJ_per_mol": {"ωB97M-V": 3.6, "PBE0-D3(BJ)": -0.4, "r²SCAN-D4": -0.7, "LC-ωPBE-D3(BJ)": 5.6, "CCSD(T)": 5.2, "ωB97M-V in C-PCM": 3.1}, "energy_without_thermal_terms_by_ωB97M-V_kJ_per_mol": -33.8, "centre": "Si6", "centre's_charge": 2.02, "centre's_neighbours": [{"atoms": "Si6–O5", "group": "O(Si), which leaves", "length_ang": 1.614, "bond_order": 0.72, "charge": -1.03, "hydrogen_bonds_accepted": 0}, {"atoms": "Si6–O7", "group": "OH", "length_ang": 1.623, "bond_order": 0.77, "charge": -0.91, "hydrogen_bonds_accepted": 0, "angle_from_the_leaving_atom": 114}, {"atoms": "Si6–O8", "group": "OH", "length_ang": 1.611, "bond_order": 0.8, "charge": -0.93, "hydrogen_bonds_accepted": 0, "angle_from_the_leaving_atom": 114}, {"atoms": "Si6–F9", "group": "F", "length_ang": 1.611, "bond_order": 0.62, "charge": -0.59, "hydrogen_bonds_accepted": 0, "angle_from_the_leaving_atom": 105}], "imaginary_modes_counted_as_real_per_cm": ["19i"]}, {"point": "saddle 1", "what": "Between the two ends of its descents, Si6–O10 forms.", "unstable_mode_per_cm": "150i", "that_mode_mostly_changes": ["Si6–O10"], "free_energy_at_25_C_kJ_per_mol": {"ωB97M-V": 41.4, "PBE0-D3(BJ)": 44.7, "r²SCAN-D4": 40.8, "LC-ωPBE-D3(BJ)": 46.1, "CCSD(T)": 47.3, "ωB97M-V in C-PCM": 40.0}, "energy_without_thermal_terms_by_ωB97M-V_kJ_per_mol": -2.7, "centre": "Si6", "centre's_charge": 1.97, "centre's_neighbours": [{"atoms": "Si6–O5", "group": "O(Si), which leaves", "length_ang": 1.631, "bond_order": 0.69, "charge": -1.02, "hydrogen_bonds_accepted": 0}, {"atoms": "Si6–O7", "group": "OH", "length_ang": 1.641, "bond_order": 0.75, "charge": -0.91, "hydrogen_bonds_accepted": 0, "angle_from_the_leaving_atom": 116}, {"atoms": "Si6–O8", "group": "OH", "length_ang": 1.642, "bond_order": 0.75, "charge": -0.91, "hydrogen_bonds_accepted": 0, "angle_from_the_leaving_atom": 116}, {"atoms": "Si6–F9", "group": "F", "length_ang": 1.652, "bond_order": 0.57, "charge": -0.62, "hydrogen_bonds_accepted": 0, "angle_from_the_leaving_atom": 99}, {"atoms": "Si6–O10", "group": "OH₂", "length_ang": 2.265, "bond_order": 0.21, "charge": -0.73, "hydrogen_bonds_accepted": 0, "angle_from_the_leaving_atom": 85}]}, {"point": "intermediate 1", "what": "an adduct", "molecules": "Si₂H₇O₇F", "free_energy_at_25_C_kJ_per_mol": {"ωB97M-V": 37.5, "PBE0-D3(BJ)": 40.2, "r²SCAN-D4": 36.5, "LC-ωPBE-D3(BJ)": 40.7, "CCSD(T)": 43.5, "ωB97M-V in C-PCM": 36.7}, "energy_without_thermal_terms_by_ωB97M-V_kJ_per_mol": -5.6, "centre": "Si6", "centre's_charge": 1.96, "centre's_neighbours": [{"atoms": "Si6–O5", "group": "O(Si), which leaves", "length_ang": 1.645, "bond_order": 0.68, "charge": -1.03, "hydrogen_bonds_accepted": 0}, {"atoms": "Si6–O7", "group": "OH", "length_ang": 1.65, "bond_order": 0.74, "charge": -0.91, "hydrogen_bonds_accepted": 0, "angle_from_the_leaving_atom": 118}, {"atoms": "Si6–O8", "group": "OH", "length_ang": 1.651, "bond_order": 0.73, "charge": -0.92, "hydrogen_bonds_accepted": 0, "angle_from_the_leaving_atom": 116}, {"atoms": "Si6–F9", "group": "F", "length_ang": 1.671, "bond_order": 0.55, "charge": -0.63, "hydrogen_bonds_accepted": 0, "angle_from_the_leaving_atom": 96}, {"atoms": "Si6–O10", "group": "OH₂", "length_ang": 2.066, "bond_order": 0.29, "charge": -0.7, "hydrogen_bonds_accepted": 0, "angle_from_the_leaving_atom": 88}]}, {"point": "saddle 2", "what": "Between the two ends of its descents, Si6–O5 breaks and H16 moves from O10 to O4.", "unstable_mode_per_cm": "103i", "that_mode_mostly_changes": ["O5–Si6"], "free_energy_at_25_C_kJ_per_mol": {"ωB97M-V": 127.2, "PBE0-D3(BJ)": 125.5, "r²SCAN-D4": 121.0, "LC-ωPBE-D3(BJ)": 132.0, "CCSD(T)": 135.1, "ωB97M-V in C-PCM": 131.4}, "energy_without_thermal_terms_by_ωB97M-V_kJ_per_mol": 88.4, "centre": "Si6", "centre's_charge": 2.0, "centre's_neighbours": [{"atoms": "Si6–O5", "group": "O(Si), which leaves", "length_ang": 2.546, "bond_order": 0.12, "charge": -1.11, "hydrogen_bonds_accepted": 0}, {"atoms": "Si6–O7", "group": "OH", "length_ang": 1.628, "bond_order": 0.77, "charge": -0.92, "hydrogen_bonds_accepted": 0, "angle_from_the_leaving_atom": 75}, {"atoms": "Si6–O8", "group": "OH", "length_ang": 1.628, "bond_order": 0.77, "charge": -0.92, "hydrogen_bonds_accepted": 0, "angle_from_the_leaving_atom": 76}, {"atoms": "Si6–F9", "group": "F", "length_ang": 1.616, "bond_order": 0.61, "charge": -0.6, "hydrogen_bonds_accepted": 0, "angle_from_the_leaving_atom": 175}, {"atoms": "Si6–O10", "group": "OH", "length_ang": 1.662, "bond_order": 0.66, "charge": -0.85, "hydrogen_bonds_accepted": 1, "angle_from_the_leaving_atom": 83}], "other_changing_bonds": [{"atoms": "O4–H16", "length_ang": 1.035, "bond_order": 0.62}, {"atoms": "O10–H16", "length_ang": 1.493, "bond_order": 0.19}]}, {"point": "the products' complex", "molecules": "SiH₄O₄ + SiH₃O₃F", "free_energy_at_25_C_kJ_per_mol": {"ωB97M-V": 29.7, "PBE0-D3(BJ)": 25.9, "r²SCAN-D4": 24.5, "LC-ωPBE-D3(BJ)": 32.8, "CCSD(T)": 33.3, "ωB97M-V in C-PCM": 27.5}, "energy_without_thermal_terms_by_ωB97M-V_kJ_per_mol": -13.9, "centre": "Si6", "centre's_charge": 2.01, "centre's_neighbours": [{"atoms": "Si6–O5", "group": "OH(Si), which leaves", "length_ang": 3.729, "bond_order": 0, "charge": -0.92, "hydrogen_bonds_accepted": 0}, {"atoms": "Si6–O7", "group": "OH", "length_ang": 1.621, "bond_order": 0.78, "charge": -0.92, "hydrogen_bonds_accepted": 0}, {"atoms": "Si6–O8", "group": "OH", "length_ang": 1.618, "bond_order": 0.78, "charge": -0.92, "hydrogen_bonds_accepted": 0}, {"atoms": "Si6–F9", "group": "F", "length_ang": 1.599, "bond_order": 0.64, "charge": -0.58, "hydrogen_bonds_accepted": 0}, {"atoms": "Si6–O10", "group": "OH", "length_ang": 1.639, "bond_order": 0.73, "charge": -0.89, "hydrogen_bonds_accepted": 1}]}], "barrier": {"at_25_C_kJ_per_mol": {"ωB97M-V": 127.2, "PBE0-D3(BJ)": 125.9, "r²SCAN-D4": 121.7, "LC-ωPBE-D3(BJ)": 132.0, "CCSD(T)": 135.1, "ωB97M-V in C-PCM": 131.4}, "range_over_the_methods_kJ_per_mol": 13.4, "that_range_as_percent_of_ωB97M-V's_barrier": 11, "by_ωB97M-V_it_runs": "from the separate reactants to saddle 2", "its_parts_by_ωB97M-V_kJ_per_mol": {"energy_in_a_vacuum": 104.8, "the_continuum": -16.4, "zero_point_energy": 11.1, "thermal_enthalpy": -5.5, "minus_T_times_entropy": 33.3}, "the_same_rise_by_the_structures'_B3LYP-D4_kJ_per_mol": 125.8}, "rates": [{"celsius": 25, "barrier_by_ωB97M-V_kJ_per_mol": 127.2, "log10_of_the_rate_per_second_in_pure_water": {"ωB97M-V": -9.5, "PBE0-D3(BJ)": -9.3, "r²SCAN-D4": -8.5, "LC-ωPBE-D3(BJ)": -10.3, "CCSD(T)": -10.9, "ωB97M-V in C-PCM": -10.2}}, {"celsius": 80, "barrier_by_ωB97M-V_kJ_per_mol": 133.3, "log10_of_the_rate_per_second_in_pure_water": {"ωB97M-V": -6.8, "PBE0-D3(BJ)": -6.6, "r²SCAN-D4": -5.9, "LC-ωPBE-D3(BJ)": -7.5, "CCSD(T)": -8.0, "ωB97M-V in C-PCM": -7.5}}, {"celsius": 160, "barrier_by_ωB97M-V_kJ_per_mol": 142.0, "log10_of_the_rate_per_second_in_pure_water": {"ωB97M-V": -4.2, "PBE0-D3(BJ)": -4.0, "r²SCAN-D4": -3.4, "LC-ωPBE-D3(BJ)": -4.7, "CCSD(T)": -5.1, "ωB97M-V in C-PCM": -4.7}}], "net_reaction": {"about": "That bond's reaction with the neutral reagent, between separate molecules in the continuum with no explicit water, each at 1 mol/L but for water, which is pure. Against eight measured equilibria, ωB97M-V's net reactions are 28 kJ/mol (109%) too favourable for the four in which HF replaces a borate's OH, and 6 (47%) off on average for the rest.", "smiles": "O + O[Si](O)(O)O[Si](O)(O)F >> O[Si](O)(O)F + O[Si](O)(O)O", "free_energy_at_25_C_kJ_per_mol": {"ωB97M-V": 1.9, "PBE0-D3(BJ)": 2.2, "r²SCAN-D4": 1.5, "LC-ωPBE-D3(BJ)": 3.6, "CCSD(T)": 3.9, "ωB97M-V in C-PCM": 2.9}, "energy_without_thermal_terms_by_ωB97M-V_kJ_per_mol": 19.5}, "other_saddles_or_held_points": {"about": "These are the structures' own B3LYP-D4 energies, with no thermal terms, above the reactants' complex. None is on the paths above.", "list": [{"between": ["the products' complex", "an adduct"], "is_a_saddle": true, "energy_kJ_per_mol": 74.3, "changing_bonds_ang": ["O–Si 2.15"]}, {"between": ["the reactants' complex", "the products' complex"], "is_a_saddle": true, "energy_kJ_per_mol": 145.9, "changing_bonds_ang": ["O–H 1.04", "O–Si 2.40", "O–H 1.49"]}, {"between": ["the reactants' complex", "an adduct"], "is_a_saddle": true, "energy_kJ_per_mol": 147.9, "changing_bonds_ang": ["O–H 1.13", "Si–O 1.83", "O–H 1.35"]}]}, "starts_in_the_search": 12131, "series": ["Si–OSi(OH)₃, with OH or F on the centre, in which what changes is the number of F groups on the centre", "M(OH)₂F–OM(OH)₃, in which what changes is the element M", "Si(OH)₂F–OSi(OH)₃ with each etchant"], "structures_ang": {"the separate cluster": ["O -1.373 -2.008 1.056", "Si -1.193 -0.834 -0.059", "O -0.459 -1.336 -1.431", "O -2.723 -0.322 -0.278", "O -0.245 0.373 0.488", "Si 1.176 1.127 0.499", "O 1.483 1.993 -0.837", "O 2.341 0.025 0.709", "F 1.125 2.130 1.755", "H -0.593 -2.498 1.358", "H -0.848 -2.066 -1.935", "H -2.898 0.391 -0.910", "H 0.929 2.752 -1.075", "H 3.277 0.275 0.660"], "the reactants' complex": ["O 2.258 -0.870 0.244", "Si 1.214 -0.421 -0.931", "O 1.690 -1.144 -2.314", "O 1.143 1.184 -1.181", "O -0.236 -0.983 -0.445", "Si -1.413 -1.088 0.654", "O -1.241 -2.338 1.675", "O -1.561 0.232 1.565", "F -2.758 -1.322 -0.200", "O -0.505 2.506 0.563", "H 3.188 -0.609 0.173", "H 1.268 -0.889 -3.149", "H 0.592 1.730 -0.569", "H -1.219 -3.244 1.332", "H -1.226 1.103 1.229", "H -0.053 3.055 1.225", "H -1.142 3.100 0.131"], "saddle 1": ["O 0.117 -2.300 -1.761", "Si 0.864 -1.133 -0.903", "O 2.208 -0.862 -1.781", "O 1.173 -1.583 0.648", "O -0.025 0.209 -0.745", "Si -1.098 1.114 0.086", "O -0.610 2.627 0.495", "O -2.149 0.292 1.043", "F -2.117 1.499 -1.157", "O 0.220 0.684 1.877", "H -0.707 -2.682 -1.423", "H 2.819 -0.162 -1.507", "H 1.707 -2.368 0.842", "H -0.972 3.337 -0.058", "H -3.034 0.176 0.664", "H 0.664 -0.181 1.747", "H 0.940 1.333 1.935"], "intermediate 1": ["O -0.243 -1.822 1.007", "Si 1.135 -0.989 0.685", "O 1.775 -0.540 2.114", "O 2.271 -1.859 -0.098", "O 0.641 0.246 -0.233", "Si -0.571 1.301 -0.583", "O -1.107 1.360 -2.143", "O -1.494 1.810 0.687", "F 0.399 2.658 -0.677", "O -1.874 -0.302 -0.529", "H -0.246 -2.606 1.576", "H 2.671 -0.173 2.143", "H 2.134 -2.088 -1.030", "H -0.738 2.087 -2.666", "H -1.206 2.651 1.072", "H -1.985 -0.719 -1.400", "H -1.560 -1.016 0.075"], "saddle 2": ["O -1.407 2.385 0.922", "Si -1.188 0.766 0.938", "O -2.229 0.308 2.110", "O 0.414 0.529 1.655", "O -1.075 -0.040 -0.392", "Si 0.960 -1.031 -1.557", "O -0.016 -2.303 -1.274", "O 0.451 0.148 -2.558", "F 2.158 -1.708 -2.404", "O 1.757 -0.463 -0.214", "H -0.969 2.902 0.229", "H -2.323 -0.639 2.295", "H 0.820 1.126 2.308", "H -0.809 -1.995 -0.794", "H -0.327 0.588 -2.166", "H 1.099 0.149 0.978", "H 2.683 -0.722 -0.076"], "the products' complex": ["O 0.032 -0.270 -1.780", "Si 0.378 -1.440 -0.679", "O 0.742 -2.797 -1.494", "O 1.623 -0.833 0.208", "O -0.841 -1.726 0.357", "Si -0.414 1.921 1.007", "O -0.284 2.242 -0.577", "O 0.934 1.386 1.725", "F -0.759 3.320 1.700", "O -1.598 0.831 1.320", "H -0.634 -0.439 -2.466", "H 0.902 -3.626 -1.017", "H 2.462 -0.634 -0.238", "H -0.177 1.465 -1.172", "H 1.342 0.582 1.330", "H -2.485 0.973 0.951", "H -1.223 -0.954 0.826"]}, "run_times": ["search by a learned potential (OrbMol-v2) plus a model of solvation, 2 runs (14 to 17 atoms): 110 to 1,101 s each on 16 vCPUs (Intel Xeon).", "convergence of saddles, with the descents to their ends, by B3LYP-D4 in C-PCM water, in PySCF, 6 runs (17 atoms): 322 to 697 s each on 8 vCPUs (AMD EPYC, Intel Xeon).", "relaxation of the lowest candidates by B3LYP-D4 in C-PCM water, in PySCF, 5 runs (14 to 17 atoms): 23 to 283 s each on 8 vCPUs (AMD EPYC, Intel Xeon).", "vibrations by B3LYP-D4 in C-PCM water, in PySCF, 6 runs (14 to 17 atoms): 177 to 561 s each on 16 vCPUs (AMD EPYC, Intel Xeon).", "def2-TZVPD single points in PySCF, in four functionals in SMD water, and in ωB97M-V also in C-PCM and a vacuum, 13 runs (3 to 17 atoms): 18 to 494 s each on 4 vCPUs (AMD EPYC, Intel Xeon).", "search by a learned potential (OrbMol-v2) plus a model of solvation, 3 runs (3 to 9 atoms): 10 to 208 s each on 4 vCPUs (AMD EPYC).", "relaxation of the lowest candidates by B3LYP-D4 in C-PCM water, in PySCF, 3 runs (3 to 9 atoms): 17 to 61 s each on 4 vCPUs (AMD EPYC).", "vibrations by B3LYP-D4 in C-PCM water, in PySCF, 3 runs (3 to 9 atoms): 7 to 67 s each on 4 vCPUs (AMD EPYC)."]}